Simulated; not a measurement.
{"formula": "FeCoAl2", "space_group": "P4/mmm", "property": "pair of antisites", "of": {"defect": "two of Al, Co and Fe on each other's sites", "charge": 0}, "method": {"name": "r²SCAN supercell, relaxed in a fixed cell", "program": "dft", "known_error": "It wasn't checked against measurement; in our tests larger cells changed it by up to 0.52 eV, and may change it by more where the two atoms aren't neighbours or leave their sites."}, "notes": ["Those differ slightly, which adds to the error of any difference between the runs, and can by itself fail a check.", "The remaining notes are on the crystal's structure and ground state.", "r²SCAN puts the magnetic metals Cr, Fe and Co too low in energy beside many of their compounds, so one that has been made can seem unstable, most of all where that element is among its competing phases.", "r²SCAN can give a metal moments that are too large, or that the real one lacks, and can choose the wrong order."], "caution": "The crystal's structure or ground state is in some doubt; see the notes after the results.", "values": {"energy_to_exchange_two_nearby_atoms_eV": null}, "structure": {"cell": {"a": 4.066, "c": 2.848}, "sites": [["Fe", "1a", 0, 0, 0], ["Co", "1c", 0.5, 0.5, 0], ["Al", "2e", 0, 0.5, 0.5]], "relaxed_in": "r²SCAN", "starting_structure": "a calculated one from the Open Quantum Materials Database"}, "ground_state": {"method": "r²SCAN", "program": "dft", "energy_above_hull_meV_per_atom": 44, "magnetic_order": "ferrimagnetic"}, "notes_on_the_results": {"notes": ["Its energy isn't settled. It changes the moments of atoms over 4.8 Å away by up to 0.6 μB, so the supercell has left the crystal's magnetic state. In a supercell of 64 atoms that repeats every 9.9 Å, the calculation gave −0.01 eV for the exchange of Co–Fe (2.88 Å). The swap is set against the supercell relaxed without it, which lies 0.04 eV under the undistorted crystal. The cell's net moment changed by −1.42 μB. A lone swap's energy in this crystal may be very different, so nothing here counts as a value. A learned potential (PET-OMat) gave DFT its first guess.", "The remaining notes are on the crystal's structure and ground state.", "Another structure of this formula, one built by analogy with a form of CoNiAl₂, in space group P4/mmm too but with its atoms arranged differently, lies 29 meV per atom below the crystal."]}, "run_times": {"this_property": ["The learned potential PET-OMat, relaxations of a supercell with an antisite pair (64 atoms, 3 defect positions): 19 s on 16 vCPUs (AMD EPYC).", "r²SCAN relaxation in a fixed cell, with its SCF unconverged (64 atoms, 3×3×3 k-mesh, spin-polarised): 6.7 min on 16 vCPUs (AMD EPYC).", "r²SCAN relaxation in a fixed cell (64 atoms, 3×3×3 k-mesh, spin-polarised, 8 steps): 58 min on 16 vCPUs (AMD EPYC).", "r²SCAN single point, with its SCF unconverged (64 atoms, 3×3×3 k-mesh, spin-polarised): 61 min on 4 vCPUs (Intel Xeon 6975P-C).", "r²SCAN single point (64 atoms, 3×3×3 k-mesh, spin-polarised): 21 min on 16 vCPUs (AMD EPYC).", "r²SCAN single point, 4 runs (spin-polarised): from 5 s (4 atoms, 432 k-points) to 8.4 min (64 atoms, 3×3×3 k-mesh) on 4 vCPUs, summing to 13 min.", "r²SCAN single point (64 atoms, 192 k-points, spin-polarised): 7.4 min on 16 vCPUs (AMD EPYC).", "r²SCAN single point (64 atoms, 192 k-points, spin-polarised): 12 s on one H100 GPU.", "r²SCAN relaxation in a fixed cell (64 atoms, 3×3×3 k-mesh, spin-polarised, 4 steps): 7 s on one H100 GPU.", "Together these used 30 vCPU-hours and 19 s of an H100.", "Its runs, timed or not, include those on the perfect crystal."]}}